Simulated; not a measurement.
{"series": "on hydroxylated wurtzite ZnO(0001), with 5.6 bridging OH per nm²: first SnL₄ binds at O–H and loses L as HL; and in this step H₂O replaces the grafted group's L with OH, releasing HL", "what_changes": "the ligand L", "about": "These values are gathered from the members' own records, and the series may have further members that aren't given here. A pair of members is compared in the methods that have both. The methods disagree on it if two put it in opposite orders, each by more than any stated margin, and it's otherwise too close to tell if one is within that margin. Signs are counted likewise. A percentage is null where the mean size is within the margin. Agreement between methods doesn't show that they're right.", "quantities": [{"quantity": "the barrier from the lowest earlier minimum on the surface to the saddle, in eV"}, {"quantity": "the largest rise on the whole way from the reactants to the products, any desorption included, in eV", "methods_and_checks": ["Plane-wave PAW DFT on slabs in the DFT code, with no zero-point terms. A learned potential proposed the structures, r²SCAN+rVV10 converged them, and any other method is a single point on those. This sort of step missed our check against measurements. Against 4 measured apparent activation energies, of silanes with silica's OH and of water with Al–CH₃, with zero-point terms added, r²SCAN+rVV10 was off by 0.27 eV on average (31% of their mean size), and too low in 2. On the same structures the error was 0.26 eV (30%) in HSE06-D3(BJ), 0.28 eV (33%) in rev-vdW-DF2, 0.48 eV (56%) in RPBE. Of 5 differences over 0.3 eV between those cases, r²SCAN+rVV10 had the right sign in 3, and was off by 0.45 eV (55%) on average. One reference was measured in supercritical CO₂, and one is our slope through two measured rates. No barrier of a metal precursor, or on a nitride, was checked. As a rough test of energies, one molecule's ligand exchanges in r²SCAN+rVV10 released this share of a whole cycle's measured heat, which includes the film's condensation: 72% for Al₂O₃. RPBE has no dispersion term, so can put a state that dispersion binds, as it does a large adsorbed molecule, far too high. The methods' agreement is therefore also counted without it."], "members": [{"member": "Br", "note": "Its own record lists a doubt. It counts from the gas bound at another site.", "r²SCAN+rVV10": 2.03, "HSE06-D3(BJ)": 2.1, "rev-vdW-DF2": 1.84, "RPBE": 1.27, "ωB97M-V": 1.94}, {"member": "Cl", "note": "Its own record lists a doubt. It counts from the gas bound at another site.", "r²SCAN+rVV10": 2.07, "HSE06-D3(BJ)": 2.08, "rev-vdW-DF2": 1.89, "RPBE": 1.29, "ωB97M-V": 1.93}, {"member": "I", "note": "Other bonds changed too, so its value isn't this step's."}, {"member": "Me", "note": "Only a later part of the step has a saddle."}, {"member": "NMe₂", "note": "Its own record lists a doubt. It counts from the gas bound at another site.", "r²SCAN+rVV10": 1.21, "HSE06-D3(BJ)": 1.35, "rev-vdW-DF2": 1.23, "RPBE": 1.02}, {"member": "OMe", "note": "Its own record lists a doubt. It counts from the gas bound at another site.", "r²SCAN+rVV10": 1.29, "HSE06-D3(BJ)": 1.19, "rev-vdW-DF2": 1.17, "RPBE": 0.54, "ωB97M-V": 1.17}], "agreement": {"margin": 0.03, "all methods but RPBE": {"on_each_member's_sign": {"agree": 4, "disagree": 0}, "on_each_pair's_order": {"agree": 4, "disagree": 1, "too_close_to_tell": 1}}, "all methods": {"on_each_member's_sign": {"agree": 4, "disagree": 0}, "on_each_pair's_order": {"agree": 4, "disagree": 1, "too_close_to_tell": 1}}, "HSE06-D3(BJ) against r²SCAN+rVV10": {"on_each_member's_sign": {"agree": 4, "disagree": 0}, "on_each_pair's_order": {"agree": 4, "disagree": 1, "too_close_to_tell": 1}, "mean_difference": 0.03, "mean_absolute_difference_as_percent_of_the_mean_size": 4.8, "mean_absolute_difference_in_changes_between_members_as_percent_of_their_mean_size": 23.5}, "rev-vdW-DF2 against r²SCAN+rVV10": {"on_each_member's_sign": {"agree": 4, "disagree": 0}, "on_each_pair's_order": {"agree": 5, "disagree": 1}, "mean_difference": -0.117, "mean_absolute_difference_as_percent_of_the_mean_size": 7.7, "mean_absolute_difference_in_changes_between_members_as_percent_of_their_mean_size": 20.8}, "ωB97M-V against r²SCAN+rVV10": {"on_each_member's_sign": {"agree": 3, "disagree": 0}, "on_each_pair's_order": {"agree": 2, "disagree": 0, "too_close_to_tell": 1}, "mean_difference": -0.117, "mean_absolute_difference_as_percent_of_the_mean_size": 6.5, "mean_absolute_difference_in_changes_between_members_as_percent_of_their_mean_size": 6.4}, "RPBE against r²SCAN+rVV10": {"on_each_member's_sign": {"agree": 4, "disagree": 0}, "on_each_pair's_order": {"agree": 4, "disagree": 1, "too_close_to_tell": 1}, "mean_difference": -0.62, "mean_absolute_difference_as_percent_of_the_mean_size": 37.6, "mean_absolute_difference_in_changes_between_members_as_percent_of_their_mean_size": 53.6}}}, {"quantity": "the saddle's energy from the gas, in eV"}, {"quantity": "the adsorption energy, in eV", "methods_and_checks": ["Plane-wave PAW DFT on slabs in the DFT code, with no zero-point terms. A learned potential proposed the structures, r²SCAN+rVV10 converged them, and any other method is a single point on those. This sort of step missed our check against measurements. Against 4 measured apparent activation energies, of silanes with silica's OH and of water with Al–CH₃, with zero-point terms added, r²SCAN+rVV10 was off by 0.27 eV on average (31% of their mean size), and too low in 2. On the same structures the error was 0.26 eV (30%) in HSE06-D3(BJ), 0.28 eV (33%) in rev-vdW-DF2, 0.48 eV (56%) in RPBE. Of 5 differences over 0.3 eV between those cases, r²SCAN+rVV10 had the right sign in 3, and was off by 0.45 eV (55%) on average. One reference was measured in supercritical CO₂, and one is our slope through two measured rates. No barrier of a metal precursor, or on a nitride, was checked. As a rough test of energies, one molecule's ligand exchanges in r²SCAN+rVV10 released this share of a whole cycle's measured heat, which includes the film's condensation: 72% for Al₂O₃. RPBE has no dispersion term, so can put a state that dispersion binds, as it does a large adsorbed molecule, far too high. The methods' agreement is therefore also counted without it."], "members": [{"member": "Br", "note": "Its own record lists a doubt. In its adsorbed state a bond of the surface's own has already changed.", "r²SCAN+rVV10": -1.4, "HSE06-D3(BJ)": -1.31, "rev-vdW-DF2": -1.23, "RPBE": -0.68, "ωB97M-V": -1.34}, {"member": "Cl", "note": "Its own record lists a doubt. In its adsorbed state a bond of the surface's own has already changed.", "r²SCAN+rVV10": -1.43, "HSE06-D3(BJ)": -1.41, "rev-vdW-DF2": -1.3, "RPBE": -0.8, "ωB97M-V": -1.29}, {"member": "I", "note": "Its own record lists a doubt. In its adsorbed state a bond of the surface's own has already changed.", "r²SCAN+rVV10": -1.37, "HSE06-D3(BJ)": -1.28, "rev-vdW-DF2": -1.2, "RPBE": -0.65, "ωB97M-V": -1.31}, {"member": "Me", "note": "Its own record lists a doubt. In its adsorbed state a bond of the surface's own has already changed. Its path starts with one bond already parted, for which no saddle was located.", "r²SCAN+rVV10": -1.21, "HSE06-D3(BJ)": -1.25, "rev-vdW-DF2": -1.2, "RPBE": -0.77, "ωB97M-V": -1.09}, {"member": "NMe₂", "note": "Its own record lists a doubt. In its adsorbed state a bond of the surface's own has already changed.", "r²SCAN+rVV10": -1.3, "HSE06-D3(BJ)": -1.28, "rev-vdW-DF2": -1.16, "RPBE": -0.62}, {"member": "OMe", "note": "Its own record lists a doubt. In its adsorbed state a bond of the surface's own has already changed.", "r²SCAN+rVV10": -1.31, "HSE06-D3(BJ)": -1.23, "rev-vdW-DF2": -1.19, "RPBE": -0.5, "ωB97M-V": -1.19}], "agreement": {"margin": 0.03, "all methods but RPBE": {"on_each_member's_sign": {"agree": 6, "disagree": 0}, "on_each_pair's_order": {"agree": 4, "disagree": 2, "too_close_to_tell": 9}}, "all methods": {"on_each_member's_sign": {"agree": 6, "disagree": 0}, "on_each_pair's_order": {"agree": 3, "disagree": 5, "too_close_to_tell": 7}}, "HSE06-D3(BJ) against r²SCAN+rVV10": {"on_each_member's_sign": {"agree": 6, "disagree": 0}, "on_each_pair's_order": {"agree": 7, "disagree": 0, "too_close_to_tell": 8}, "mean_difference": 0.0433, "mean_absolute_difference_as_percent_of_the_mean_size": 4.2, "mean_absolute_difference_in_changes_between_members_as_percent_of_their_mean_size": 63.0}, "rev-vdW-DF2 against r²SCAN+rVV10": {"on_each_member's_sign": {"agree": 6, "disagree": 0}, "on_each_pair's_order": {"agree": 7, "disagree": 1, "too_close_to_tell": 7}, "mean_difference": 0.123, "mean_absolute_difference_as_percent_of_the_mean_size": 9.2, "mean_absolute_difference_in_changes_between_members_as_percent_of_their_mean_size": 65.8}, "ωB97M-V against r²SCAN+rVV10": {"on_each_member's_sign": {"agree": 5, "disagree": 0}, "on_each_pair's_order": {"agree": 7, "disagree": 0, "too_close_to_tell": 3}, "mean_difference": 0.1, "mean_absolute_difference_as_percent_of_the_mean_size": 7.4, "mean_absolute_difference_in_changes_between_members_as_percent_of_their_mean_size": 41.5}, "RPBE against r²SCAN+rVV10": {"on_each_member's_sign": {"agree": 6, "disagree": 0}, "on_each_pair's_order": {"agree": 6, "disagree": 4, "too_close_to_tell": 5}, "mean_difference": 0.667, "mean_absolute_difference_as_percent_of_the_mean_size": 49.9, "mean_absolute_difference_in_changes_between_members_as_percent_of_their_mean_size": 147.9}}}, {"quantity": "the reaction energy, in eV", "methods_and_checks": ["Plane-wave PAW DFT on slabs in the DFT code, with no zero-point terms. A learned potential proposed the structures, r²SCAN+rVV10 converged them, and any other method is a single point on those. This sort of step missed our check against measurements. Against 4 measured apparent activation energies, of silanes with silica's OH and of water with Al–CH₃, with zero-point terms added, r²SCAN+rVV10 was off by 0.27 eV on average (31% of their mean size), and too low in 2. On the same structures the error was 0.26 eV (30%) in HSE06-D3(BJ), 0.28 eV (33%) in rev-vdW-DF2, 0.48 eV (56%) in RPBE. Of 5 differences over 0.3 eV between those cases, r²SCAN+rVV10 had the right sign in 3, and was off by 0.45 eV (55%) on average. One reference was measured in supercritical CO₂, and one is our slope through two measured rates. No barrier of a metal precursor, or on a nitride, was checked. As a rough test of energies, one molecule's ligand exchanges in r²SCAN+rVV10 released this share of a whole cycle's measured heat, which includes the film's condensation: 72% for Al₂O₃. RPBE has no dispersion term, so can put a state that dispersion binds, as it does a large adsorbed molecule, far too high. The methods' agreement is therefore also counted without it."], "members": [{"member": "Br", "note": "Its own record lists a doubt.", "r²SCAN+rVV10": 0.63, "HSE06-D3(BJ)": 0.79, "rev-vdW-DF2": 0.62, "RPBE": 0.59, "ωB97M-V": 0.6}, {"member": "Cl", "note": "Its own record lists a doubt.", "r²SCAN+rVV10": 0.21, "HSE06-D3(BJ)": 0.22, "rev-vdW-DF2": 0.14, "RPBE": 0.05, "ωB97M-V": 0.28}, {"member": "I", "note": "Its own record lists a doubt.", "r²SCAN+rVV10": 0.96, "HSE06-D3(BJ)": 1.1, "rev-vdW-DF2": 0.94, "RPBE": 0.9, "ωB97M-V": 0.96}, {"member": "Me", "note": "Its own record lists a doubt.", "r²SCAN+rVV10": -1.25, "HSE06-D3(BJ)": -1.19, "rev-vdW-DF2": -1.24, "RPBE": -1.28, "ωB97M-V": -1.1}, {"member": "NMe₂", "note": "Its own record lists a doubt.", "r²SCAN+rVV10": -0.81, "HSE06-D3(BJ)": -0.81, "rev-vdW-DF2": -0.86, "RPBE": -1.57}, {"member": "OMe", "note": "Its own record lists a doubt.", "r²SCAN+rVV10": -0.02, "HSE06-D3(BJ)": -0.03, "rev-vdW-DF2": -0.02, "RPBE": -0.15, "ωB97M-V": -0.02}], "agreement": {"margin": 0.03, "all methods but RPBE": {"on_each_member's_sign": {"agree": 5, "disagree": 0, "too_close_to_tell": 1}, "on_each_pair's_order": {"agree": 15, "disagree": 0}}, "all methods": {"on_each_member's_sign": {"agree": 5, "disagree": 0, "too_close_to_tell": 1}, "on_each_pair's_order": {"agree": 14, "disagree": 1}}, "HSE06-D3(BJ) against r²SCAN+rVV10": {"on_each_member's_sign": {"agree": 5, "disagree": 0, "too_close_to_tell": 1}, "on_each_pair's_order": {"agree": 15, "disagree": 0}, "mean_difference": 0.06, "mean_absolute_difference_as_percent_of_the_mean_size": 9.8, "mean_absolute_difference_in_changes_between_members_as_percent_of_their_mean_size": 8.5}, "rev-vdW-DF2 against r²SCAN+rVV10": {"on_each_member's_sign": {"agree": 5, "disagree": 0, "too_close_to_tell": 1}, "on_each_pair's_order": {"agree": 15, "disagree": 0}, "mean_difference": -0.0233, "mean_absolute_difference_as_percent_of_the_mean_size": 4.1, "mean_absolute_difference_in_changes_between_members_as_percent_of_their_mean_size": 3.6}, "ωB97M-V against r²SCAN+rVV10": {"on_each_member's_sign": {"agree": 4, "disagree": 0, "too_close_to_tell": 1}, "on_each_pair's_order": {"agree": 10, "disagree": 0}, "mean_difference": 0.038, "mean_absolute_difference_as_percent_of_the_mean_size": 8.1, "mean_absolute_difference_in_changes_between_members_as_percent_of_their_mean_size": 8.5}, "RPBE against r²SCAN+rVV10": {"on_each_member's_sign": {"agree": 5, "disagree": 0, "too_close_to_tell": 1}, "on_each_pair's_order": {"agree": 14, "disagree": 1}, "mean_difference": -0.197, "mean_absolute_difference_as_percent_of_the_mean_size": 30.4, "mean_absolute_difference_in_changes_between_members_as_percent_of_their_mean_size": 26.2}}}]}